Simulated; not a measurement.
{"formula": "LiSr2NTe", "space_group": "P4/mmm", "property": "relaxed structure and formation energy", "method": {"name": "r²SCAN", "program": "dft", "known_error": "On compounds other than oxides and halides in our tests, it missed measured formation enthalpies by 0.06 eV per atom and volumes by 1.6% on average. Its competing phases and elements may have used any of our builds. Put on one zero, their energies agreed within 0.13 meV per atom in nine of ten, but about one magnetic run in fifty ended in another state."}, "notes": ["A learned potential took the relaxation's first steps, and DFT finished it. No distortion of lower symmetry was looked for, except any that an order of spins or orbitals brings, so the crystal may be unstable against one.", "The values with spin–orbit coupling rest on a further run, with no atom moved. All the others leave it out.", "The hull is built from a list of measured and predicted phases of these elements, in the same method. Most of those were relaxed by a learned potential and then loosely by DFT, which in a few left the potential's cell as it was.", "Our list of phases has no other structure of this formula, so none was compared."], "caution": "Some of these results are doubtful; see the notes after them.", "values": {"formation_energy_eV_per_atom": -1.171, "energy_above_hull_meV_per_atom": 40, "cohesive_energy_eV_per_atom": 3.62, "band_gap_eV": 0.41, "gap_is_direct": false, "least_direct_gap_eV": 0.42, "density_g_per_cm3": 4.51, "volume_Å3_per_atom": 23.83, "magnetic_order": "none", "formation_energy_with_spin_orbit_eV_per_atom": -1.167, "band_gap_with_spin_orbit_eV": 0.39, "least_direct_gap_with_spin_orbit_eV": 0.39, "dimensions_of_bonding": 3, "is_polar": false, "nearest_neighbours_Å": {"Li–N": 2.14, "Sr–N": 2.64, "Sr–Te": 3.4}, "neighbours": {"Li": "2 N at 2.14 Å (180° apart)", "Sr": "2 N at 2.64 Å (180° apart), 4 Li at 3.40 Å and 4 Te at 3.40 Å [SrN₂Te₄ octahedron, angles 78 to 102°]", "N": "2 Li at 2.14 Å (180° apart) and 4 Sr at 2.64 Å", "Te": "8 Sr at 3.40 Å"}, "shortest_distances_of_other_pairs_Å": {"Sr–Sr": 3.73}, "lowest_mixture_of_other_formulas": [{"formula": "Sr6N2Te3", "space_group": "R-3c", "share_of_atoms": 0.733, "formation_energy_eV_per_atom": -1.489, "structure_is_by_analogy": true}, {"formula": "Li3N", "space_group": "P6/mmm", "share_of_atoms": 0.267, "formation_energy_eV_per_atom": -0.446, "structure_is_from": "the Materials Project"}], "energy_above_that_mixture_meV_per_atom": 40}, "structure": {"cell": {"a": 5.27, "c": 4.288}, "sites": [["Li", "1a", 0, 0, 0], ["Sr", "2e", 0, 0.5, 0.5], ["N", "1b", 0, 0, 0.5], ["Te", "1c", 0.5, 0.5, 0]], "relaxed_in": "r²SCAN", "before_relaxation": {"source": "a calculated one from the Alexandria database", "space_group": "P4/mmm", "cell": {"a": 5.301, "c": 4.302}, "sites": [["Li", "1a", 0, 0, 0], ["Sr", "2e", 0, 0.5, 0.5], ["N", "1b", 0, 0, 0.5], ["Te", "1c", 0.5, 0.5, 0]]}}, "notes_on_the_results": {"notes": ["With a gap as narrow as this crystal's, r²SCAN can put the wrong valley lowest, as it does in Ge.", "Through its 2 N and 4 Te, Sr shares faces with 4 Sr, edges with 4 Sr, and corners with 14 Sr (Sr–N/Te–Sr 113 to 180°). That count leaves out Li.", "The formation energy is relative to bcc Li, fcc Sr (ferromagnetic in r²SCAN, unlike the real metal; the moments lower that metal by about 8 meV per Sr atom), N₂ molecules and trigonal Te.", "No moments survive from a start with parallel spins.", "The band gap is indirect, from Z to Γ. The least direct gap lies at Γ.", "Spin–orbit coupling changes the gap by at most a third, and on average narrows the direct gaps by under a third of the least one, so the bands are taken not to be inverted by it.", "In r²SCAN, a gap as narrow as this crystal's is often half the real one, or less."]}, "run_times": {"relaxation_and_ground_state": ["The learned potential PET-MAD, first guess at the structure, which DFT may not use (5 atoms): 11 s on 4 vCPUs (AMD EPYC).", "r²SCAN single point, 3 runs (5 atoms): from 6 s (300 k-points) to 10 s (72 k-points, spin-polarised) on 4 vCPUs (Intel Xeon), summing to 23 s.", "r²SCAN relaxation (5 atoms, 144 k-points, 4 steps): 10 s on 4 vCPUs (Intel Xeon).", "r²SCAN single point with band energies, 2 runs (5 atoms, 180 k-points): 8 s (bands at 12 k-points) and 10 s (bands at 118 k-points) on 4 vCPUs (Intel Xeon).", "r²SCAN+SOC single point with band energies (5 atoms, 96 k-points, bands at 11 k-points): 15 s on 4 vCPUs (Intel Xeon).", "r²SCAN+SOC single point with band energies (5 atoms, 96 k-points, with a search for the band edges over many further k-points): 6 s on 16 vCPUs (Intel Xeon).", "Together these used 6.7 vCPU-minutes."]}}